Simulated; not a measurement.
{"formula": "Zr2VPdN", "space_group": "P4/mmm", "property": "relaxed structure and formation energy", "method": {"name": "r²SCAN", "program": "dft", "known_error": "On magnetic metals in our tests, it missed measured formation enthalpies by 0.08 eV per atom and volumes by 2% on average. Its competing phases and elements may have used any of our builds. Put on one zero, their energies agreed within 0.13 meV per atom in nine of ten, but about one magnetic run in fifty ended in another state."}, "notes": ["A learned potential took the relaxation's first steps, and DFT finished it. No distortion of lower symmetry was looked for, except any that an order of spins or orbitals brings, so the crystal may be unstable against one.", "The hull is built from a list of measured and predicted phases of these elements, in the same method. Most of those were relaxed by a learned potential and then loosely by DFT, which in a few left the potential's cell as it was.", "In our tests the cohesive energies of 22 transition metals missed by 0.4 eV per atom on average, and a compound carries its elements' errors in proportion.", "The states at the Fermi level are averaged over about 0.1 eV.", "Our list of phases has no other structure of this formula, so none was compared.", "r²SCAN can give a metal moments that are too large, or that the real one lacks, and can choose the wrong order."], "structure": {"cell": {"a": 4.466, "c": 3.938}, "sites": [["Zr", "2e", 0, 0.5, 0.5], ["V", "1a", 0, 0, 0], ["Pd", "1c", 0.5, 0.5, 0], ["N", "1b", 0, 0, 0.5]], "relaxed_in": "r²SCAN", "before_relaxation": {"source": "a calculated one from the Alexandria database", "space_group": "P4/mmm", "cell": {"a": 4.53, "c": 3.853}, "sites": [["Zr", "2e", 0, 0.5, 0.5], ["V", "1a", 0, 0, 0], ["Pd", "1c", 0.5, 0.5, 0], ["N", "1b", 0, 0, 0.5]]}}, "values": {"formation_energy_eV_per_atom": -1.026, "energy_above_hull_meV_per_atom": 37, "cohesive_energy_eV_per_atom": 6.01, "band_gap_eV": 0.0, "states_at_fermi_level_per_eV_per_atom": 0.32, "unenhanced_sommerfeld_coefficient_mJ_per_K2_per_mol_of_atoms": 0.75, "density_g_per_cm3": 7.48, "volume_Å3_per_atom": 15.71, "magnetic_order": "antiferromagnetic", "kind_of_order_is_decided_in_this_method": true, "net_moment_μB_per_formula_unit": 0.0, "dimensions_of_bonding": 3, "is_polar": false, "nearest_neighbours_Å": {"V–N": 1.97, "Zr–N": 2.23, "Zr–Pd": 2.98}, "neighbours": {"Zr": "2 N at 2.23 Å (180° apart), 4 V at 2.98 Å, 4 Pd at 2.98 Å and 4 Zr at 3.16 Å", "V": "2 N at 1.97 Å (180° apart), 8 Zr at 2.98 Å and 4 Pd at 3.16 Å", "Pd": "8 Zr at 2.98 Å and 4 V at 3.16 Å [cuboctahedron]", "N": "2 V at 1.97 Å (180° apart) and 4 Zr at 2.23 Å [NV₂Zr₄ octahedron]"}, "shortest_distances_of_other_pairs_Å": {"V–V": 3.94, "Pd–Pd": 3.94}, "lowest_mixture_of_other_formulas": [{"formula": "Zr3PdN", "space_group": "Cmcm", "share_of_atoms": 0.4, "formation_energy_eV_per_atom": -1.145, "structure_is_from": "Alexandria"}, {"formula": "ZrN", "space_group": "P6_3/mmc", "share_of_atoms": 0.24, "formation_energy_eV_per_atom": -1.953, "structure_is_from": "our own calculations"}, {"formula": "V", "share_of_atoms": 0.2}, {"formula": "ZrPd3", "space_group": "P6_3/mmc", "share_of_atoms": 0.16, "formation_energy_eV_per_atom": -0.847, "structure_is_from": "the Materials Project"}], "energy_above_that_mixture_meV_per_atom": 37}, "notes_on_the_results": {"notes": ["The formation energy is relative to ω-Zr (lower in r²SCAN than its usual form), bcc V, fcc Pd (ferromagnetic in r²SCAN, unlike the real metal; the moments lower that metal by about 10 meV per Pd atom) and N₂ molecules.", "The ZrN in the mixture lies 16 meV per atom below a measured form, which is in space group Fm-3m (COD 1538058)."]}, "run_times": {"relaxation_and_ground_state": ["The learned potential PET-OMat, first guess at the structure, which DFT may not use (5 atoms): 11 s on 4 vCPUs (AMD EPYC).", "r²SCAN single point, 9 runs: from 8 s (5 atoms, 384 k-points, light settings) to 25 s (5 atoms, 1,134 k-points, spin-polarised) on 4 vCPUs (Intel Xeon), summing to 2.4 min.", "r²SCAN single point, 3 runs (spin-polarised): from 23 s (20 atoms, 96 k-points, light settings) to 24 s (10 atoms, 640 k-points) on 16 vCPUs, summing to 70 s.", "r²SCAN relaxation (5 atoms, 490 k-points, spin-polarised, 5 steps): 27 s on 4 vCPUs (Intel Xeon).", "r²SCAN relaxation, 3 runs (spin-polarised): from 25 s (10 atoms, 294 k-points, 5 steps) to 1.7 min (20 atoms, 168 k-points, 5 steps) on 16 vCPUs (Intel Xeon), summing to 2.5 min.", "r²SCAN single point with band energies (10 atoms, 640 k-points, bands at 148 k-points, spin-polarised): 26 s on 16 vCPUs (Intel Xeon).", "Together these used 78 vCPU-minutes."]}}